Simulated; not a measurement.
{"formula": "BaFe(PO4)(OH)", "space_group": "P2_12_12_1", "property": "band gap", "method": {"name": "HSE06, without phonons or spin–orbit coupling", "program": "dft", "known_error": "In our tests on 44 magnetic insulators of 3d metals, HSE06 missed the measured gap, mostly an edge of absorption, by 0.7 eV on average, and was usually too wide."}, "notes": ["Whether the gap is direct is judged in the zone of the magnetic cell, which is twice as large as the crystal's primitive cell and folds its bands.", "Excitations within a partly filled d shell can absorb light far below this gap.", "The remaining notes are on the crystal's structure and ground state.", "r²SCAN+U can choose the wrong magnetic order, or give one to a crystal that really has none."], "structure": {"cell": {"a": 5.291, "b": 8.756, "c": 9.589}, "sites": [["Ba", "4a", 0.0154, 0.2516, 0.1993], ["Fe", "4a", 0.0234, 0.4629, 0.586], ["H", "4a", 0.0209, 0.2602, 0.858], ["P", "4a", 0.0109, 0.0779, 0.5906], ["O", "4a", -0.0448, 0.6821, 0.5723], ["O", "4a", 0.0494, 0.7462, 0.8721], ["O", "4a", 0.0717, 0.5446, 0.0612], ["O", "4a", 0.1414, 0.479, 0.8065], ["O", "4a", 0.2028, 0.952, 0.1078]], "relaxed_in": "r²SCAN+U (U = 2.5 eV on Fe)", "starting_structure": "a calculated one from the Materials Project"}, "values": {"band_gap_eV": 4.15, "gap_type": "indirect", "least_direct_gap_eV": 4.2, "sizes_of_the_largest_moments_within_atomic_spheres_μB": {"Fe": 3.36}}, "ground_state": {"method": "r²SCAN+U", "program": "dft", "energy_above_hull_meV_per_atom": 7, "band_gap_eV": 3.51, "magnetic_order": "antiferromagnetic"}, "run_times": {"this_property": ["HSE06 single point with band energies (72 atoms, 6 k-points, bands at 7 k-points, spin-polarised): 2.8 min on 32 vCPUs (AMD EPYC)."]}}